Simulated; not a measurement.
{"formula": "Mg5Ag", "space_group": "R32", "property": "Bader charges", "method": {"name": "r²SCAN, with Bader's analysis of the density", "program": "our DFT code", "known_error": "In our tests on over 100 crystals, our DFT code's and VASP's mean charges of an element differed by 0.01 e in the median, and by about 0.3 e at most, in perchlorates, where our DFT code's match a calculation with all the electrons."}, "notes": ["Sites are numbered by element in the order of the structure's list, and are given only where an element's atoms differ by 0.05 e or more.", "A Bader charge is not an oxidation state: in a salt it's usually smaller, and in an alloy it also counts how the atoms share the space.", "Our own script averages the atoms' charges, and gives any maximum of the density on a bond between two like atoms of a non-metal or metalloid to those atoms.", "Electrons between the atoms, as in an electride, count as an atom's unless the density has a maximum there."], "caution": "The crystal's structure or ground state is in some doubt; see the notes after the results.", "values": {"mean_charges_e": {"Mg": 1.17, "Ag": -3.04}, "charges_of_unlike_sites_e": {"Mg1": 1.21, "Mg2": 1.15}, "mean_basin_volumes_Å3": {"Mg": 10.1, "Ag": 46.7}, "electrons_outside_the_atoms_per_formula_unit": 2.83}, "structure": {"cell": {"a": 5.373, "c": 14.881}, "sites": [["Mg", "6c", 0, 0, 0.1646], ["Mg", "9d", 0.6574, 0, 0], ["Ag", "3b", 0, 0, 0.5]], "relaxed_in": "r²SCAN", "starting_structure": "a calculated one from the Alexandria database"}, "ground_state": {"method": "r²SCAN", "program": "our DFT code", "energy_above_hull_meV_per_atom": 37, "magnetic_order": "none"}, "notes_on_the_results": {"notes": ["The density has maxima away from the nuclei, whose 2.83 electrons per formula unit belong to no atom.", "The basins leave out 22% of the cell, where the density is under 0.001 electrons per bohr³ or belongs to no atom.", "The remaining notes are on the crystal's structure and ground state.", "Another structure of this formula, one from the Materials Project in space group P-62m, lies 7 meV per atom below the crystal."]}, "run_times": {"this_property": ["Our DFT code, r²SCAN single point with Bader charges (6 atoms, 9×9×9 k-mesh): 34 s on 4 vCPUs (Intel Xeon)."]}}